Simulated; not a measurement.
{"guest": "Zr", "face": "tetragonal WSi₂(112)", "about": "Zr in place of Si, from the face inwards. That bears on whether it gathers at the face of a growing film of WSi2, or is buried in it. The face was cut from the crystal with a = 3.23, c = 7.86 Å, with Si outermost. Its outer atoms shift off their symmetric places, in patterns that lie within 0.02 eV a cell of one another.", "method": "Plane-wave PAW DFT in VASP 6.6.1, with its usual datasets at 450 eV. rev-vdW-DF2 made the structures, from the proposals of the learned potential PET-MAD. RPBE, BEEF-vdW and r²SCAN+rVV10 are single points on those, with all lengths scaled to each one's own lattice. The face is an ideal one, in a small cell with no other defect, and energies are electronic unless they say otherwise. The slab is W20Si48, 10.4 Å thick with its lowest 20 atoms held, in a cell of 0.83 nm² by 24 Å. Its k-mesh is 3×2 shifted for structures and 4×4 shifted for energies, which are extrapolated from a Gaussian smearing of 0.2 eV, and have a dipole correction. The slab's runs have no spin, and each state was tested for a magnet from one start in rev-vdW-DF2. Against rev-vdW-DF2's, lengths are +0.5% in RPBE, +0.0% in BEEF-vdW, -0.6% in r²SCAN+rVV10. The guest is counted from solid Zr, and the atom that it replaces from solid Si, which needn't be in equilibrium with this compound.", "search": "One Si atom was replaced in each of 4 of its planes. At each site, PET-MAD relaxed 32 starts up to 1.5 Å off the site, and DFT the lowest one or two that stayed within 2.4 Å of it and left the other atoms on theirs. Any structure in which whole planes of the film had slid was set aside, even if lower, since these values are for the unfaulted film. The guest may be lower between the atoms, on top of the face, or where a neighbour has filled the site, none of which is sought here, and nor is any barrier.", "known_errors": ["Our check against measurements, mostly quoted ones, had only lone atoms in pure metals, with no halogen and only two on a lattice site. It added the interstitials' zero-point energies. For the deepest H's energy against the enthalpy of solution in the bulk, in 14 cases (H), rev-vdW-DF2 was off by a mean 0.11 eV (24% of their mean size), and by 21% in the changes between them, which met our mark. The first figure is 42% in RPBE, 52% in BEEF-vdW and 23% in r²SCAN+rVV10. For the face's state against the deepest, beside the enthalpy of segregation, in 15 cases (C, S, Si and H), rev-vdW-DF2 was off by a mean 0.29 eV (23% of their mean size), and by 56% in the changes between them, which missed our mark. The first figure is 25% in RPBE, 25% in BEEF-vdW and 30% in r²SCAN+rVV10. Those on a lattice site were off by 0.70 eV (50%) and 0.75 eV (79%), against measurements that we had marked beforehand as weak.", "In random samples, the differences between a case's states and tops moved by a mean 0.01 eV (1% of their mean size) and at most 0.10 eV, in 174 cases, with two more k-points each way in rev-vdW-DF2. Lone atoms' formation energies then moved by a mean 0.01 eV (1% of their mean size) and at most 0.14 eV, in 171 cases. The Bader charges' grid wasn't tested.", "Our DFT code, a second code with its own datasets, differed on the energies between states and tops by a mean 0.02 eV (1% of their mean size) and at most 0.14 eV, in 122 cases, and in r²SCAN+rVV10 by a mean 0.02 eV (1% of their mean size) and at most 0.15 eV, in 122 cases. It didn't repeat the formation energies.", "On lattice sites, a larger slab moved those differences in rev-vdW-DF2 by a mean 0.11 eV (13% of their mean size) and at most 0.53 eV, in 18 cases, and the formation energies by a mean 0.09 eV (5% of their mean size) and at most 0.59 eV, in 20 cases.", "Between the atoms, a larger slab moved those differences in rev-vdW-DF2 by a mean 0.08 eV (4% of their mean size) and at most 0.37 eV, in 9 cases, and the formation energies by a mean 0.05 eV (4% of their mean size) and at most 0.20 eV, in 9 cases.", "With three times the starts, on the same potential, 1 of 119 states and 1 of 15 tops were new or over 0.05 eV lower."], "sites": [{"site_under_the_outermost_atoms_Å": 0.0, "the_guest_lies": "in the site", "formation_energy_eV": {"rev-vdW-DF2": -0.32, "RPBE": -0.34, "BEEF-vdW": -0.37, "r²SCAN+rVV10": -0.48, "range": "0.16 eV, 42% of their mean size", "signs": "agree"}, "energy_over_that_at_4.4_Å_eV": {"rev-vdW-DF2": -1.63, "RPBE": -1.75, "BEEF-vdW": -1.83, "r²SCAN+rVV10": -1.98, "range": "0.35 eV, 19% of their mean size", "signs": "agree"}, "in_rev-vdW-DF2": {"move_off_the_site_Å": 0.33, "height_over_the_clean_face's_outermost_atoms_Å": 0.32, "nearest_neighbours_Å": {"W": [2.69, 2.89], "Si": [2.75, 2.76, 2.81, 3.08, 3.1]}, "bader_charge_e": 1.19, "largest_move_of_a_film_atom_Å": 0.18, "it_and_its_neighbours_Å": "Zr 0.00 0.00 0.32; W 0.01 -2.18 -1.26; Si -2.25 1.37 -0.46; Si 2.26 1.37 -0.46; Si 0.01 0.17 -2.48; W 0.01 2.43 -1.24; Si -2.26 -0.90 -1.58; Si 2.28 -0.90 -1.58"}}, {"site_under_the_outermost_atoms_Å": 0.5, "the_guest_lies": "beside or over the vacancy, rather than in it", "formation_energy_eV": {"rev-vdW-DF2": -0.25, "RPBE": -0.27, "BEEF-vdW": -0.28, "r²SCAN+rVV10": -0.38, "range": "0.13 eV, 44% of their mean size", "signs": "agree"}, "energy_over_that_at_4.4_Å_eV": {"rev-vdW-DF2": -1.56, "RPBE": -1.68, "BEEF-vdW": -1.74, "r²SCAN+rVV10": -1.89, "range": "0.33 eV, 19% of their mean size", "signs": "agree"}, "in_rev-vdW-DF2": {"move_off_the_site_Å": 1.45, "height_over_the_clean_face's_outermost_atoms_Å": 0.43, "nearest_neighbours_Å": {"Si": [2.6, 2.79, 2.8, 3.11, 3.17], "W": [2.84, 2.85]}, "bader_charge_e": 1.19, "largest_move_of_a_film_atom_Å": 0.78, "it_and_its_neighbours_Å": "Zr 0.00 0.00 0.43; Si 0.00 1.15 -1.90; Si 1.54 -2.25 -0.17; Si -1.55 -2.25 -0.16; W 2.30 0.02 -1.23; W -2.31 0.02 -1.23; Si 2.14 2.23 0.08; Si -2.21 2.23 0.05"}}, {"site_under_the_outermost_atoms_Å": 2.5, "the_guest_lies": "in the site", "formation_energy_eV": {"rev-vdW-DF2": 1.13, "RPBE": 1.24, "BEEF-vdW": 1.26, "r²SCAN+rVV10": 1.27, "range": "0.14 eV, 11% of their mean size", "signs": "agree"}, "energy_over_that_at_4.4_Å_eV": {"rev-vdW-DF2": -0.18, "RPBE": -0.17, "BEEF-vdW": -0.2, "r²SCAN+rVV10": -0.23, "range": "0.06 eV, 31% of their mean size", "signs": "agree"}, "in_rev-vdW-DF2": {"move_off_the_site_Å": 0.19, "height_over_the_clean_face's_outermost_atoms_Å": -2.43, "nearest_neighbours_Å": {"Si": [2.65, 2.7, 2.75, 2.76, 2.8, 3.07, 3.09, 3.18], "W": [2.71, 2.74, 2.75, 2.76, 2.83]}, "bader_charge_e": 1.24, "largest_move_of_a_film_atom_Å": 0.61, "it_and_its_neighbours_Å": "Zr 0.00 0.00 -2.43; Si -0.09 -2.26 -3.81; Si 2.22 -1.09 -1.36; W -0.09 -2.32 -1.04; W -0.09 2.43 -1.16; W 2.27 1.36 -3.18; Si -0.08 2.41 -3.76; Si -2.40 -1.00 -1.49; W -0.08 0.16 -5.19; Si -0.58 -0.04 0.31; W -2.40 1.31 -3.15; Si 2.18 -0.95 -4.37; Si 2.08 1.27 -0.52; Si -2.33 -0.96 -4.37"}}, {"site_under_the_outermost_atoms_Å": 4.4, "the_guest_lies": "in the site", "formation_energy_eV": {"rev-vdW-DF2": 1.31, "RPBE": 1.41, "BEEF-vdW": 1.46, "r²SCAN+rVV10": 1.51, "range": "0.20 eV, 14% of their mean size", "signs": "agree"}, "in_rev-vdW-DF2": {"move_off_the_site_Å": 0.53, "height_over_the_clean_face's_outermost_atoms_Å": -3.88, "nearest_neighbours_Å": {"W": [2.59, 2.63, 2.86, 2.86, 3.19], "Si": [2.67, 2.67, 2.83, 2.85, 2.85, 2.86, 2.95]}, "bader_charge_e": 1.2, "largest_move_of_a_film_atom_Å": 0.57, "it_and_its_neighbours_Å": "Zr 0.00 0.00 -3.88; W 0.01 2.45 -3.04; W 0.01 -2.52 -3.12; Si -2.36 -1.25 -3.79; Si 2.36 -1.25 -3.79; Si 0.01 0.04 -1.05; Si -2.24 1.10 -2.50; Si 2.24 1.10 -2.49; Si 0.00 2.18 -5.73; W -2.32 1.12 -5.11; W 2.33 1.12 -5.11; Si 0.01 -2.30 -5.73; W 0.00 -0.04 -7.06"}}], "doubts": ["Some of these results are doubtful; see the notes after them."], "notes_on_the_results": {"doubts": ["The state at 2.5 Å isn't the lowest that was found. A structure with one of the film's atoms moved by over 1.5 Å lies 0.04 eV lower, in rev-vdW-DF2 on the structures' mesh, and such structures weren't sought for themselves."]}, "run_times": ["rev-vdW-DF2 single points on a crystal at several volumes in VASP, 3 runs (2 to 3 atoms): 289 to 395 s each on 16 vCPUs (AMD EPYC, Intel Xeon).", "RPBE single points on a crystal at several volumes in VASP, 3 runs (2 to 3 atoms): 23 to 76 s each on 16 vCPUs (AMD EPYC, Intel Xeon).", "BEEF-vdW single points on a crystal at several volumes in VASP, 3 runs (2 to 3 atoms): 356 to 552 s each on 16 vCPUs (AMD EPYC, Intel Xeon).", "r²SCAN+rVV10 single points on a crystal at several volumes in VASP, 3 runs (2 to 3 atoms): 250 to 367 s each on 16 vCPUs (AMD EPYC).", "a search with the learned potential PET-MAD, 5 runs (68 atoms): 66 to 119 s each on 16 vCPUs (AMD EPYC, Intel Xeon).", "rev-vdW-DF2 relaxation of a slab in VASP, with the learned potential PET-MAD choosing the steps, 9 runs (68 atoms): 592 to 1,038 s each on 16 vCPUs (AMD EPYC, Intel Xeon).", "rev-vdW-DF2 single point on a slab in VASP, with Bader's charges by critic2, 6 runs (68 atoms): 553 to 735 s each on 16 vCPUs (AMD EPYC, Intel Xeon).", "RPBE, BEEF-vdW and r²SCAN+rVV10 single points on a slab in VASP, 5 runs (68 atoms): 2,222 to 5,417 s each on 16 vCPUs (AMD EPYC, Intel Xeon).", "rev-vdW-DF2 test for spin in VASP, 5 runs (68 atoms): 1,015 to 4,053 s each on 16 vCPUs (AMD EPYC)."]}